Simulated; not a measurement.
{"formula": "Li2GeO3", "space_group": "Cmc2_1", "property": "point defect", "of": {"defect": "Al on Ge's site"}, "method": {"name": "r²SCAN supercell at one k-point, searched from several starting structures in PBEsol, relaxed in VASP, given its energies by single points in our DFT code, corrected for its size, and set against HSE06's band edges", "program": "VASP 6.6.1 for the supercells' structures, with our DFT code for their energies, our DFT code for the band edges and the permittivity, and pydefect 0.10.1 for the correction", "known_error": "Twenty-four acceptors' levels were 0.26 eV from measured ones on average, and mostly too deep; formation energies were 0.5 eV off for Schottky and Frenkel pairs, nearly all in halides, and a like calculation of neutral oxygen vacancies was 0.8 eV off. All those tests but the oxygen vacancies' had VASP's energies for the supercells, and not our DFT code's. The cells weren't relaxed again in our DFT code, which would usually change the energies only slightly. A capture's relaxation and emission peak are more sensitive to that."}, "notes": ["Charges from +1 to −1 were calculated, in a supercell of 72 atoms whose images lie 9.6 Å apart. There, at one mean-value k-point, away from Γ, VASP relaxed eleven defect structures with PBEsol, and then, with r²SCAN, the best at each charge that the defect held. A relaxation stops, often at its first step in the second functional, once it is predicted to gain under 4 meV more in the first or 8 meV in the second, and that gain is counted. One that runs out of steps may have up to 50 meV left. The size correction (after Kumagai and Oba) uses a static permittivity of 5.8 to 7.5 by axis.", "The remaining notes are on the crystal's structure and ground state.", "The gap in r²SCAN is typically 20 to 30% too narrow, by our tests."], "caution": "Some of these results are doubtful; see the notes after them.", "structure": {"cell": {"a": 9.583, "b": 5.449, "c": 4.852}, "sites": [["Li", "8b", 0.1755, 0.158, 0], ["Ge", "4a", 0, 0.3209, 0.4912], ["O", "4a", 0, 0.3655, 0.8621], ["O", "8b", 0.1532, 0.1813, 0.3974]], "relaxed_in": "r²SCAN", "starting_structure": "a measured one from the Crystallography Open Database"}, "values": {"host_band_gap_eV": 5.67, "stable_charges": [1, 0, -1], "transition_levels": [{"charges": "+1/0", "above_valence_band_eV": 0.63, "below_conduction_band_eV": 5.04}, {"charges": "0/-1", "above_valence_band_eV": 1.81, "below_conduction_band_eV": 3.86}], "formation_energy_with_fermi_level_at_valence_band_top_eV": {"+1": null, "0": 2.05, "-1": 3.86}, "formation_energy_with_fermi_level_in_mid_gap_eV": 1.02, "growth_for_these_energies": {"favours_the_defect": "most", "chemical_potentials_from_elements_at_0_K_eV": {"Al": -6.98, "Ge": -4.0}, "in_equilibrium_with": ["O₂ gas at 1000 K and 1 bar", "solid Li₄GeO₄ from the Materials Project", "solid Li₃AlGeO₅ from the Materials Project"]}, "unpaired_electrons": {"+1": null, "0": 1, "-1": 0}, "capture_of_a_carrier": {"charge_before": 0, "captures": "electron", "zero_phonon_line_eV": 3.86, "relaxation_energy_eV": 0.97, "mean_phonon_energy_meV": 71, "huang_rhys_factor": null, "classical_barrier_to_nonradiative_capture_eV": null, "emission_peak_if_radiative_eV": 2.89, "emission_width_at_300_K_eV": 0.66}}, "ground_state": {"method": "r²SCAN", "program": "our DFT code", "energy_above_hull_meV_per_atom": 5, "magnetic_order": "none"}, "notes_on_the_results": {"notes": ["Aligned by the mean electrostatic potential, HSE06's valence-band top lies 0.84 eV below r²SCAN's, and its conduction-band bottom 0.35 eV above r²SCAN's, whose gap is 4.48 eV with the supercell's settings. Unless it is said below, a deep level stays put while those edges move, so its depth changes by that edge's shift.", "The formation energies and levels are from single points in our DFT code with r²SCAN, at the same k-point, on the structures that VASP relaxed: the perfect cell's and the defect's at charges of +1, 0 and −1. The elements' energies are our DFT code's too, as the chemical potentials are. The structures, the spins, the orbitals that decide which states count and the relaxation that follows a capture are VASP's. So are r²SCAN's own gap and band edges above, and the energy by which the perfect crystal traps a carrier, which therefore compares only roughly with the energies here.", "At a charge of −1, it has 4 O at 1.71 to 1.82 Å, where Ge had 4 O at 1.72 to 1.82 Å. At a charge of 0, with one unpaired electron and 83% of the atoms' spin on two O, it has 4 O at 1.74 to 1.78 Å, where Ge had 4 O at 1.72 to 1.82 Å. At a charge of +1, it has 4 O at 1.71 to 1.77 Å, where Ge had 4 O at 1.72 to 1.82 Å, and lies 0.3 Å off the site, and 2 O atoms have moved 0.8 Å off their sites, and two O have formed a bond of 1.56 Å.", "At a charge of 0 the defect can capture an electron from the conduction-band bottom, which frees 3.86 eV. The atoms then move, by 1.4 amu^½ Å in mass-weighted distance, and give 0.97 eV to phonons, so the emission peaks at 2.89 eV. Of that relaxation, 0.39 eV is the correction for the cell's size, mostly for the ions' polarisation beyond it. The motion and its forces are only those within the cell. By the forces that set off that motion, the phonons' mean energy is 71 meV. That makes the band 0.62 eV wide at half its height in the cold, and 0.66 eV at 300 K. The classical barrier to capture and the Huang–Rhys factor are too sensitive to the small forces that were left on the initial structure to be given. Any error in HSE06's gap passes into these energies. Stiff modes rule the phonons' mean energy, so a Huang–Rhys factor made from it would be a lower bound. In our tests in GaN, this method's emission peaks were 0.15 to 0.9 eV too low.", "O₂ is taken as no richer than at 1000 K and 1 bar, and all else is at 0 K. With the Fermi level less than 1.81 eV below the conduction-band bottom its energy is below zero, so it would form until it had pushed the Fermi level back.", "The level (+1/0) lies inside r²SCAN's own valence band, and would leave the gap if it moved with that edge to HSE06's. By this method, the last hole at a charge of +1 is bound hardly more deeply, if at all, than one that traps itself in the perfect crystal, which gains 0.90 eV with its self-interaction avoided. So it may belong or pass to the host, and that charge may not be stable. This Al has no valence electron left to give once the defect's charge is −1, so at +1 the further holes are on the host's atoms. Only the nearest neighbours are listed, so longer bonds may be left out. HSE06 often makes so wide a gap too narrow, by a few tenths of an eV or, in the widest, by over 2 eV, so levels may lie further from one edge or both than is given, and one just inside the true gap may be missed. The edges' error also passes into the formation energies of charged states, and of those with a shallow or localised carrier.", "With two or more holes, this defect may have a lower structure than the search found, since two O atoms can then bond, and not every pair was tried. So the values that this is likeliest to change aren't given, and the others are for the structures that were found.", "The remaining notes are on the crystal's structure and ground state.", "The crystal lies 5 meV per atom above another structure of this formula, one built by analogy with a form of Li₂SnO₃, in space group C2/c."]}, "run_times": {"this_property": ["Our DFT code, r²SCAN single point (12 atoms, 96 k-points): 5 s on 4 vCPUs (Intel Xeon 6975P-C).", "Our DFT code, HSE06 single point with band energies (12 atoms, 48 k-points, bands at 3 k-points): 31 s on 16 vCPUs (AMD EPYC).", "Our DFT code, r²SCAN single point with band energies (12 atoms, 162 k-points, bands at 4 k-points): 13 s on 4 vCPUs (AMD EPYC).", "Our DFT code, r²SCAN DFPT Γ-point phonons, permittivity and Born charges with their ground state (12 atoms, 96 k-points, further k-points of its own for the field's response): 35 s on 4 vCPUs (AMD EPYC 9R45).", "pydefect, finite-size charge corrections, 12 runs: 2 to 3 s each on 4 vCPUs, summing to 28 s.", "Our DFT code, r²SCAN single point, 4 runs (72 atoms, 1 k-point): from 21 s to 1.9 min (spin-polarised) on 4 vCPUs (Intel Xeon), summing to 3.5 min.", "Its runs, timed or not, include those on the perfect crystal, and any on an element, but not those behind its hull of competing phases."]}}